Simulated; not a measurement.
{"formula": "Hf2ON2", "space_group": "P1", "property": "effective masses", "method": {"name": "r²SCAN without spin–orbit coupling or phonons, as the bare bands' conductivity masses, averaged over each edge's carriers at 300 K", "program": "The DFT code and BoltzTraP2 26.3.1", "known_error": "In our tests against HSE06 with spin–orbit coupling, r²SCAN's mean masses were 8% off for the electrons of 12 semiconductors and 13% off for the holes of nine, which were mostly too light."}, "notes": ["A carrier's mass is the harmonic mean over directions.", "The distance to the next band is the least at one k-point, among the states within 0.1 eV of the edge.", "Coordinates of k are in the reciprocal axes of the conventional cell.", "The remaining notes are on the crystal's structure and ground state.", "The gap in r²SCAN is typically 20 to 30% too narrow, by our tests."], "values": {"electron_mass_mₑ": 0.68, "electron_masses_by_direction_mₑ": {"at 19° from b": 0.63, "at 13° from [111]": 0.7, "at 17° from a": 0.72}, "electron_density_of_states_mass_mₑ": 0.67, "effective_density_of_conduction_states_at_300_K_per_cm3": 1.4e+19, "conduction_bottom_at": "Γ", "distance_to_the_next_conduction_band_eV": 0.6, "hole_mass_mₑ": 2.5, "hole_masses_by_direction_mₑ": {"at 9° from [011]": 1.4, "at 14° from [01−1]": 3.0, "at 13° from the normal to the bc plane": 5.5}, "hole_density_of_states_mass_mₑ": 3.8, "effective_density_of_valence_states_at_300_K_per_cm3": 1.9e+20, "valence_top_at": "near k = (0.43, 0.26, −0.27)", "distance_to_the_next_valence_band_eV": 0.03}, "structure": {"cell": {"a": 8.69, "b": 8.697, "c": 8.712, "alpha": 109.47, "beta": 109.54, "gamma": 109.3}, "sites": [["Hf", "1a", 0, 0, 0], ["Hf", "1a", 0.0053, 0.5154, 0.4898], ["Hf", "1a", 0.0399, 0.7629, 0.2881], ["Hf", "1a", 0.2229, 0.968, 0.7476], ["Hf", "1a", 0.2573, 0.2168, 0.4667], ["Hf", "1a", 0.2637, 0.7302, 0.9616], ["Hf", "1a", 0.2888, 0.5428, 0.2419], ["Hf", "1a", 0.4771, 0.2588, 0.2201], ["Hf", "1a", 0.5122, 0.5205, 0.0138], ["Hf", "1a", 0.5198, 0.0278, 0.51], ["Hf", "1a", 0.5481, 0.7709, 0.7932], ["Hf", "1a", 0.7218, 0.4798, 0.7546], ["Hf", "1a", 0.7545, 0.7901, 0.5286], ["Hf", "1a", 0.7645, 0.3011, 0.0397], ["Hf", "1a", 0.7881, 0.0433, 0.2468], ["Hf", "1a", 0.9693, 0.2594, 0.718], ["O", "1a", 0.0232, 0.0614, 0.778], ["O", "1a", 0.0604, 0.2917, 0.5203], ["O", "1a", 0.2311, 0.2858, 0.238], ["O", "1a", 0.273, 0.7848, 0.2308], ["O", "1a", 0.4578, 0.4745, 0.7278], ["O", "1a", 0.472, 0.2397, 0.9532], ["O", "1a", 0.4908, 0.7723, 0.5317], ["O", "1a", 0.9712, 0.519, 0.7354], ["N", "1a", 0.0011, 0.9732, 0.2316], ["N", "1a", 0.0453, 0.5012, 0.2637], ["N", "1a", 0.2315, 0.4648, 0.9662], ["N", "1a", 0.2481, 0.9789, 0.0152], ["N", "1a", 0.2789, 0.7462, 0.7251], ["N", "1a", 0.2858, 0.0264, 0.5519], ["N", "1a", 0.5143, 0.252, 0.4678], ["N", "1a", 0.5418, 0.7829, 0.0446], ["N", "1a", 0.5498, 0.5427, 0.2739], ["N", "1a", 0.7357, 0.2738, 0.2744], ["N", "1a", 0.7386, 0.9996, 0.4579], ["N", "1a", 0.7506, 0.2414, 0.7737], ["N", "1a", 0.7674, 0.0448, 0.9832], ["N", "1a", 0.7775, 0.5592, 0.0344], ["N", "1a", 0.7797, 0.7372, 0.7596], ["N", "1a", 0.9633, 0.7416, 0.492]], "relaxed_in": "r²SCAN", "starting_structure": "a calculated one from the Materials Project"}, "ground_state": {"method": "r²SCAN", "program": "dft", "energy_above_hull_meV_per_atom": 0, "magnetic_order": "none"}, "run_times": {"this_property": ["r²SCAN single point with band energies, 6 runs (40 atoms, 3×3×3 k-mesh): from 24 s (bands at 1 k-point) to 4.1 min (bands at 320 k-points) on 16 vCPUs (AMD EPYC), summing to 16 min.", "BoltzTraP2, band interpolation and Boltzmann transport (40 atoms, 6 bands, 580 irreducible k-points): 6 s on 4 vCPUs (AMD EPYC).", "Together these used 4.3 vCPU-hours."]}}